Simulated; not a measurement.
{"formula": "Li3AlN2", "space_group": "Ia-3", "property": "point defect", "of": {"defect": "interstitial H"}, "method": {"name": "HSE06 supercell at one k-point, with the atoms held where r²SCAN left them after a search in PBEsol, and corrected for its size", "program": "VASP 6.6.1, with our DFT code for the band gap and the permittivities, and pydefect 0.10.1 for the correction", "known_error": "Hydrogen's levels were 0.09 eV from measured ones on average in eight semiconductors, though in wide gaps it came out deep where a shallow state is also seen."}, "notes": ["Charges from +1 to −1 were calculated, in a supercell of 96 atoms whose images lie 9.4 Å apart. There, at one mean-value k-point, away from Γ, VASP relaxed twelve defect structures with PBEsol, and then, with r²SCAN, the best at each charge that the defect held. A relaxation stops, often at its first step in the second functional, once it is predicted to gain under 4 meV more in the first or 8 meV in the second, and that gain is counted. One that runs out of steps may have up to 50 meV left. The size correction (after Kumagai and Oba) uses a static permittivity of 9.0.", "Only its likeliest places were calculated, so a lower one may have been missed. Only the nearest neighbours are listed, so longer bonds may be left out.", "The remaining notes are on the crystal's structure and ground state.", "The gap in r²SCAN is typically 20 to 30% too narrow, by our tests."], "caution": "Some of these results are doubtful; see the notes after them.", "values": {"host_band_gap_eV": 4.15, "stable_charges": null, "transition_levels": [{"charges": "+1/-1", "above_valence_band_eV": null, "below_conduction_band_eV": null}]}, "structure": {"cell": {"a": 9.425}, "sites": [["Li", "48e", 0.1112, 0.1515, 0.3757], ["Al", "16c", 0.1154, 0.1154, 0.1154], ["N", "8a", 0, 0, 0], ["N", "24d", 0.217, 0, 0.25]], "relaxed_in": "r²SCAN", "starting_structure": "a measured one from the Crystallography Open Database"}, "ground_state": {"method": "r²SCAN", "program": "our DFT code", "energy_above_hull_meV_per_atom": 0, "magnetic_order": "none"}, "notes_on_the_results": {"notes": ["VASP then ran HSE06 on two of the defect's structures and on the perfect cell, with the atoms held. Those are the states that were stable in r²SCAN or might become so, and the hybrid hasn't tested any other charge. The valence-band top is the perfect cell's highest level, moved by r²SCAN's step from its k-point to the true top, and the gap of 4.1 eV is HSE06's by our DFT code.", "As the Fermi level rises through the gap, the defect's charge seems to go from +1 to −1. (+1/−1) isn't settled: at a charge of 0, the search for a trapped electron found only one that has at most a quarter of its orbital on any one atom, and whose depth this method can't give. Such a carrier can still be a small polaron that one atom shares with its neighbours. By r²SCAN or r²SCAN+rVV10, with the self-interaction taken out, most that we examined had over two thirds of their orbital on seven atoms. Whatever that state's energy, the charges +1 and −1 cross 2.83 eV above the valence-band top and 1.32 eV below the conduction-band bottom, so the donor level is at least that deep. The charge of −1 may not be stable at all, since the state at a charge of 0 may lie lower.", "Counting from the valence-band top, the study from r²SCAN's energies, in the same gap, has (+1/−1) unsettled at 2.85 eV.", "At a charge of +1, it has 1 N at 1.01 Å. At a charge of −1, it has 6 Li at 1.91 Å and 2 Al at 2.16 Å.", "HSE06 often makes so wide a gap too narrow, by a few tenths of an eV or, in the widest, by over 2 eV, so levels may lie further from one edge or both than is given, and one just inside the true gap may be missed."]}, "run_times": {"this_property": ["Our DFT code, r²SCAN single point (48 atoms, 3×3×3 k-mesh): 11 s on 4 vCPUs (Intel Xeon Platinum 8488C).", "Our DFT code, HSE06 single point with band energies (48 atoms, 3×3×3 k-mesh, bands at 2 k-points): 88 s on 16 vCPUs (Intel Xeon).", "Our DFT code, r²SCAN single point with band energies (48 atoms, 4×4×4 k-mesh, bands at 4 k-points): 7 s on 16 vCPUs (Intel Xeon).", "Our DFT code, r²SCAN DFPT Γ-point phonons, permittivity and Born charges with their ground state (48 atoms, 3×3×3 k-mesh, further k-points of its own for the field's response): 2.5 min on 4 vCPUs (Intel Xeon 6975P-C).", "pydefect, finite-size charge corrections, 20 runs: 2 to 3 s each on 4 vCPUs (AMD EPYC), summing to 45 s.", "Its runs, timed or not, include those on the perfect crystal, and the semilocal search for the defect's structures."]}}